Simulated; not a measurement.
{"title": "SbH₃(g) → SbH₂* + H*, at neighbouring atoms of two dimers in one row (bare Si and bare Ge) on Si(001)-2×1", "sort": "dissociative adsorption", "process": "epitaxy on Si from the vapour, or its doping, pretreatment or contamination", "equation": "SbH₃(g) → SbH₂* + H*", "surface": "Si(001)-2×1: rows of dimers, eight to a cell. It is clean. The site is neighbouring atoms of two dimers in one row (Si and Ge), which are bare. In the equation, * marks a group on the surface.", "molecules": ["stibine"], "series": [{"series": "dissociative adsorption, as the reaction changes (crystal: Si; face: (001)-2×1; cover of the other sites: none; at neighbouring atoms of two dimers in one row (bare Si and bare Ge))", "what_changes": "the reaction", "here": "SbH₃(g) → SbH₂* + H*"}, {"series": "dissociative adsorption, as the site's atoms change (reaction: SbH₃(g) → SbH₂* + H*; crystal: Si; face: (001)-2×1; cover of the other sites: none; site: neighbouring atoms of two dimers in one row)", "what_changes": "the site's atoms", "here": "at neighbouring atoms of two dimers in one row (bare Si and bare Ge)"}, {"series": "dissociative adsorption, as the site changes (reaction: SbH₃(g) → SbH₂* + H*; crystal: Si; face: (001)-2×1; cover of the other sites: none; site's atoms: Si and Ge)", "what_changes": "the site", "here": "at neighbouring atoms of two dimers in one row (bare Si and bare Ge)"}], "method": {"slab": "The slab has 7 atomic layers, and was built at the bulk's r²SCAN+rVV10 lattice constants. Its lowest two layers are held, as is the underside's ending of H. The top's reconstruction and cover were chosen, and weren't tested against others. For this record DFT relaxed all but the 64 held atoms of the slab's 144 (GeSi₁₁₁H₃₂), in a periodic cell of 15.37 by 15.37 Å at 90° (2.36 nm²) that is 25 Å high.", "dft": "Plane-wave PAW DFT in our DFT code, with a cutoff of 510 eV (around which the plane waves fade out), the single k-point (0.25, 0.25), Gaussian smearing of 0.02 eV and a dipole correction. Each gas is one molecule in a box, at the same cutoff. Structures were converged on r²SCAN+rVV10's own forces, to 0.03 eV/Å unless a doubt says otherwise, by our optimiser, in which a learned potential only chooses the next point. Each energy is then a single point with a search for lower electronic states, magnetic ones included. The values in HSE06-D3(BJ), rev-vdW-DF2 and RPBE are such single points on r²SCAN+rVV10's structures, and not those methods' own minima or saddles. RPBE has no dispersion term, so can put a state that dispersion binds, as it does a large adsorbed molecule, far too high.", "search": "Paths were searched with the potential PET-MAD (PET-MAD-S 1.6, learned from r²SCAN without spin), with D3(BJ) added. From 2 choices of reacting atoms it relaxed 240 poses with the bonds half made, tried to climb from 48 of them to saddles, and drove the bonds from 78 other starts, and found 1 path. The choices were of these sorts: SbH₂ goes to the Si atom and H to the Ge atom; SbH₂ goes to the Ge atom and H to the Si atom. One of the lowest paths was then tried in DFT. A path, or another reaction altogether, may exist.", "zero_point_terms": "They are harmonic, from the vibrations of 11 atoms at and around the reacting bonds, with all the others held. Each is for r²SCAN+rVV10's own states, and needn't suit a method whose value is between others.", "warnings": "The optimiser's points go through the program's interface for dynamics, which can warn of a trajectory's energy whenever the search jumps to an unrelated structure. A real change of electronic state at a given structure shows against its single point, and is then listed as a doubt."}, "known_errors": ["This sort of step missed our check against measurements. Against 3 measured activation energies of hydrides' and HCl's sticking on Si(001) and Ge(001), with zero-point terms added and the lowest of our mechanisms for each, r²SCAN+rVV10 was off by 0.33 eV on average (98% of their mean size), and too low in each. On the same structures the error was 0.26 eV (77%) in HSE06-D3(BJ), 0.21 eV (62%) in rev-vdW-DF2, 0.19 eV (57%) in RPBE. An apparent activation energy of sticking is only a rough measure of the saddle's energy from the gas.", "In 94 random steps of this kind, a second search with two to four times the tries found a path more than 0.1 eV lower, or one with no barrier, in 6, where barriers averaged 1.0 eV. Six slower ones hadn't ended, and neither search can find a mechanism that wasn't among its routes.", "On our structures, mostly of non-metals, VASP's single points repeated 133 of r²SCAN+rVV10's barriers to 0.008 eV on average (1% of their mean size), and 159 reaction energies to 0.012 eV (1%). A finer k-mesh moved such values by under 0.01 eV on average (under 1%), and by 0.17 eV at most.", "Energies are electronic ones, extrapolated to no smearing, with no zero-point, thermal or entropy terms and no spin–orbit coupling. They hold for this slab and coverage, and the slab's size wasn't varied for this case."], "doubts": ["Some of these results are doubtful; see the notes after them."], "reacting_bonds": {"where_the_product's_search_began": "SbH₂ goes to the Ge atom and H to the Si atom", "bonds_to_form": ["Sb145–Ge15", "H146–Si11"], "bonds_to_break": ["Sb145–H146"]}, "outcome": "No path for this step was found, so the barrier is unknown. One search ended thus: “A fragment took another site first.” The product is the lowest that a separate search with the potential found, relaxed by DFT.", "values": [{"quantity": "barrier", "definition": "No path was found.", "eV": null}, {"quantity": "adsorption energy", "definition": "The energy of the adsorbed complex less that of the reactants apart. It's negative where the gas binds, before it reacts. Only places near the reacting sites were searched.", "eV": {"r²SCAN+rVV10": -1.02, "HSE06-D3(BJ)": -1.24, "rev-vdW-DF2": -0.85, "RPBE": -0.4}, "agreement": "The slab's 3 methods with dispersion agree on the sign, and span 0.39 eV, or 38% of r²SCAN+rVV10's value. RPBE, without dispersion, has the same sign as r²SCAN+rVV10.", "zero_point_term_to_add_eV": {"r²SCAN+rVV10": 0.06}}, {"quantity": "reaction energy", "definition": "The energy of the surface after the step less that of the reactants apart. It's negative where the step releases energy. The surface after is the lowest of 2 relaxed forms.", "eV": {"r²SCAN+rVV10": -2.24, "HSE06-D3(BJ)": -2.3, "rev-vdW-DF2": -1.77, "RPBE": -1.32}, "agreement": "The slab's 3 methods with dispersion agree on the sign, and span 0.53 eV, or 24% of r²SCAN+rVV10's value. RPBE, without dispersion, has the same sign as r²SCAN+rVV10.", "zero_point_term_to_add_eV": {"r²SCAN+rVV10": 0.08}}], "notes": ["HSE06-D3(BJ)'s values are less sure, since the program warned of the surface before the step, the adsorbed complex and the surface after the step (dispersion reference change)."], "states": {"about": "All of these are r²SCAN+rVV10's, unless a key names another method. An atom's number is its place in the cell, and a bonded neighbour is any atom within about 1.3 times the sum of the covalent radii, which at a saddle can be a mere contact. Energies count from the surface before the step, with any arriving gas far away. Stiff vibrations are the harmonic ones above 1300 cm⁻¹, of the atoms around the reacting bonds alone. Bader's charges are left out where their basins were doubtful, and on a slab with covalent bonds between like atoms, where their signs can mislead. Löwdin's are on another scale, and are too positive by the electrons that their orbitals miss, as their mean shows. Atoms' moments are Hirshfeld's. A slab's gap and edges are those of the whole thin slab at its k-points, surface states and underside included, so they aren't the material's own. Those points omit Γ, so they can overstate even the slab's gap, and serve only to compare states. Where a molecule has no bound empty level, its LUMO is a state of its box. The dipole is the whole cell's, and is positive where its positive end is on top.", "in_order": [{"state": "the surface before the step", "is": "a minimum", "bonded_neighbours_Å": {"Si11": "Si27 2.32, Si23 2.33, Si12 2.34", "Ge15": "Si16 2.45, Si27 2.47, Si31 2.47"}, "loewdin_charges_e": {"Si11": 0.24, "Ge15": -0.16, "mean of all atoms": 0.04}, "gap_eV": {"r²SCAN+rVV10": 0.59, "HSE06-D3(BJ)": 0.97}, "band_edges_from_the_vacuum_eV": {"r²SCAN+rVV10": {"highest_filled": -5.33, "lowest_empty": -4.74}, "HSE06-D3(BJ)": {"highest_filled": -5.49, "lowest_empty": -4.53}}, "dipole_e_Å": -0.3}, {"state": "the arriving gas", "is": "a molecule of SbH₃", "lengths_Å": {"Sb145–H146": 1.71}, "stiff_vibrations_per_cm": [1952, 1958, 1958], "bonded_neighbours_Å": {"Sb145": "H148 1.71, H147 1.71, H146 1.71", "H146": "Sb145 1.71"}, "loewdin_charges_e": {"Sb145": 0.31, "H146": -0.06, "mean of all atoms": 0.04}, "homo_lumo_gap_eV": {"r²SCAN+rVV10": 6.06, "HSE06-D3(BJ)": 6.45}}, {"state": "the adsorbed complex", "is": "a minimum off the path, the lowest that was found with the gas whole, which may lie at another site", "energy_eV": -1.02, "lengths_Å": {"Sb145–H146": 1.69, "Sb145–Si16": 2.63, "Sb145–Si28": 3.88}, "stiff_vibrations_per_cm": [2003, 2025, 2036], "bonded_neighbours_Å": {"Si16": "Si28 2.36, Si32 2.36, Ge15 2.51, Sb145 2.63", "Si28": "Si43 2.34, Si16 2.36, Si44 2.38, Si12 2.39", "Sb145": "H148 1.69, H147 1.69, H146 1.69, Si16 2.63", "H146": "Sb145 1.69"}, "loewdin_charges_e": {"Si16": 0.06, "Si28": 0.04, "Sb145": 0.72, "H146": -0.02, "mean of all atoms": 0.04}, "gap_eV": {"r²SCAN+rVV10": 0.63, "HSE06-D3(BJ)": 1.01}, "dipole_e_Å": 0.21, "other_bonds_since_the_reactants": "Si16–Sb145 formed"}, {"state": "the surface after the step", "is": "a minimum", "energy_eV": -2.24, "lengths_Å": {"Sb145–Ge15": 2.64, "H146–Si11": 1.49, "Sb145–H146": 4.26}, "stiff_vibrations_per_cm": [1887, 1930, 2162], "bonded_neighbours_Å": {"Si11": "H146 1.49, Si27 2.35, Si23 2.35, Si12 2.40", "Ge15": "Si31 2.40, Si27 2.40, Si16 2.45, Sb145 2.64", "Sb145": "H148 1.71, H147 1.72, Ge15 2.64", "H146": "Si11 1.49"}, "loewdin_charges_e": {"Si11": 0.16, "Ge15": -0.06, "Sb145": 0.29, "H146": -0.04, "mean of all atoms": 0.04}, "moments_muB": {"cell": 0.0, "Si16": 0.56, "Si12": -0.56}, "gap_eV": {"r²SCAN+rVV10": 0.59, "HSE06-D3(BJ)": 0.95}, "band_edges_from_the_vacuum_eV": {"r²SCAN+rVV10": {"highest_filled": -5.17, "lowest_empty": -4.58}, "HSE06-D3(BJ)": {"highest_filled": -5.32, "lowest_empty": -4.37}}, "dipole_e_Å": -0.13}]}, "structures": {"about": "Positions in Å of the reacting groups and the atoms that hold them, with the vacuum along +z. The slab is periodic in its plane, so two bonded atoms may be printed a cell apart. The minima and saddles are r²SCAN+rVV10's.", "the surface before the step": "Si11 8.67 7.69 14.52; Si12 10.89 7.69 15.25; Ge15 8.27 11.53 15.41; Si16 10.57 11.53 14.56; Si23 7.79 5.65 13.81; Si27 7.78 9.71 13.81; Si31 7.78 13.35 13.81", "the surface after the step": "Si11 8.36 7.66 14.98; Si12 10.76 7.69 14.94; Ge15 8.39 11.52 15.03; Si16 10.84 11.56 14.94; Si23 7.80 5.70 13.80; Si27 7.78 9.58 13.76; Si31 7.79 13.45 13.73; Sb145 7.19 11.77 17.37; H146 7.85 7.68 16.39; H147 5.68 11.68 16.54; H148 7.17 10.07 17.61"}, "notes_on_the_results": {"doubts": ["In the adsorbed complex the molecule is bonded to Si16, outside the named site. So a value that counts from or to that complex isn't this site's own."]}, "run_times": ["relaxations with the learned potential PET-MAD and D3(BJ) (144 atoms): 31 s on 8 vCPUs (Intel Xeon).", "r²SCAN+rVV10 relaxation in our DFT code, with the learned potential PET-MAD choosing the steps, 8 runs (144 to 148 atoms): 48 to 303 s each on 16 vCPUs (AMD EPYC).", "r²SCAN+rVV10 single point in our DFT code, with a search for lower electronic states, 8 runs (144 to 148 atoms): 133 to 588 s each on 16 vCPUs (AMD EPYC, Intel Xeon).", "search for the step's paths with the learned potential PET-MAD and D3(BJ), 2 runs (148 atoms): 6,446 to 10,693 s each on 16 vCPUs (AMD EPYC).", "search for the lowest product with the learned potential PET-MAD and D3(BJ) (148 atoms): 354 s on 16 vCPUs (Intel Xeon).", "r²SCAN+rVV10 relaxation of a molecule in our DFT code, with the learned potential PET-MAD choosing the steps (4 atoms): 17 s on 8 vCPUs (AMD EPYC).", "r²SCAN+rVV10 single point of a molecule in our DFT code, with a search for lower electronic states (4 atoms): 16 s on 8 vCPUs (AMD EPYC).", "rev-vdW-DF2 single point of a molecule in our DFT code, with a search for lower electronic states (4 atoms): 13 s on 8 vCPUs (AMD EPYC).", "RPBE single point of a molecule in our DFT code, with a search for lower electronic states (4 atoms): 8 s on 8 vCPUs (AMD EPYC).", "HSE06-D3(BJ) single point of a molecule in our DFT code, with a search for lower electronic states (4 atoms): 15 s on 8 vCPUs (AMD EPYC).", "rev-vdW-DF2 single point in our DFT code, with a search for lower electronic states, 3 runs (144 to 148 atoms): 59 to 190 s each on 16 vCPUs (AMD EPYC).", "RPBE single point in our DFT code, with a search for lower electronic states, 3 runs (144 to 148 atoms): 63 to 174 s each on 16 vCPUs (AMD EPYC, Intel Xeon).", "HSE06-D3(BJ) single point in our DFT code, with a search for lower electronic states, 2 runs (144 to 148 atoms): 21 to 33 s each on one H200.", "HSE06-D3(BJ) single point in our DFT code, with a search for lower electronic states (148 atoms): 805 s on 16 vCPUs (AMD EPYC).", "r²SCAN+rVV10 force constants by finite differences in our DFT code, 3 runs (144 to 148 atoms): 428 to 2,437 s each on 16 vCPUs (AMD EPYC).", "r²SCAN+rVV10 force constants by finite differences in our DFT code (4 atoms): 52 s on 8 vCPUs (AMD EPYC).", "r²SCAN+rVV10 search for saddles and their ends in our DFT code, with the learned potential PET-MAD choosing the steps (148 atoms): 1,495 s on 16 vCPUs (AMD EPYC)."]}